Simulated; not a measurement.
{"formula": "Ac2AlVO6", "space_group": "C2/m", "property": "relaxed structure and formation energy", "method": {"name": "r²SCAN+U (U = 1 eV on V)", "program": "dft", "known_error": "On oxides and halides with a U in our tests, it missed measured formation enthalpies by 0.03 eV per atom and volumes by 1% on average."}, "notes": ["A learned potential took the relaxation's first steps, and DFT finished it. No distortion of lower symmetry was looked for, except any that an order of spins or orbitals brings, so the crystal may be unstable against one.", "The values with spin–orbit coupling rest on a further run, with no atom moved and the spins started along c. All the others leave it out.", "The hull is built from a list of measured and predicted phases of these elements, in the same method. Most of those were relaxed by a learned potential and then loosely by DFT, which in a few left the potential's cell as it was.", "The energies of the metals with a U, and of O₂, F₂ and Cl₂, each have a shift that is fitted to measured formation enthalpies.", "A label such as O1 counts that element's sites, in the structure's order.", "The formation energy is relative to fcc Al, fcc Ac, V's fitted energy and O₂'s fitted energy.", "Our list of phases has no other structure of this formula, so none was compared.", "Actinium has no stable isotope, so this crystal is radioactive.", "Its gap is called direct or indirect in the zone of the magnetic cell, which is twice as large as the crystal's primitive cell and folds its bands.", "In our tests on oxides, the gap in r²SCAN with a U missed measured ones by 0.5 eV on average, and was about as often too wide as too narrow.", "r²SCAN+U can choose the wrong magnetic order, or give one to a crystal that really has none."], "caution": "Some of these results are doubtful; see the notes after them.", "structure": {"cell": {"a": 9.674, "b": 5.503, "c": 5.508, "beta": 124.71}, "sites": [["Al", "2a", 0, 0, 0], ["Ac", "4i", 0.25, 0, 0.7501], ["V", "2d", 0, 0.5, 0.5], ["O", "4i", 0.2401, 0, 0.2549], ["O", "8j", 0.0074, 0.2454, 0.762]], "relaxed_in": "r²SCAN+U (U = 1 eV on V)", "before_relaxation": {"source": "a calculated one from the Alexandria database", "space_group": "C2/m", "cell": {"a": 9.668, "b": 5.565, "c": 5.633, "beta": 125.11}, "sites": [["Al", "2a", 0, 0, 0], ["Ac", "4i", 0.2502, 0, 0.7502], ["V", "2d", 0, 0.5, 0.5], ["O", "4i", 0.2425, 0, 0.2807], ["O", "8j", 0.0211, 0.2443, 0.7789]]}}, "values": {"formation_energy_eV_per_atom": -3.472, "energy_above_hull_meV_per_atom": 2, "band_gap_eV": 1.25, "gap_is_direct": true, "least_direct_gap_eV": 1.25, "density_g_per_cm3": 8.65, "volume_Å3_per_atom": 12.05, "magnetic_order": "antiferromagnetic", "kind_of_order_is_decided_in_this_method": true, "net_moment_μB_per_formula_unit": 0.0, "formation_energy_with_spin_orbit_eV_per_atom": -3.467, "band_gap_with_spin_orbit_eV": 1.25, "dimensions_of_bonding": 3, "is_polar": false, "nearest_neighbours_Å": {"Al–O": 1.91, "V–O": 1.98, "Ac–O": 2.67}, "neighbours": {"Al": "6 O at 1.91 Å [AlO₆ octahedron]", "Ac": "12 O at 2.67 to 2.84 Å [AcO₁₂ cuboctahedron]", "V": "6 O (4 at 1.98 and 2 at 2.07 Å) [VO₆ octahedron]", "O1": "1 Al at 1.91 Å, 1 V at 2.07 Å (Al–O–V 175°) and 4 Ac (1 at 2.67, 2 at 2.75 and 1 at 2.84 Å)", "O2": "1 Al at 1.91 Å, 1 V at 1.98 Å (Al–O–V 177°) and 4 Ac (2 at 2.74 and 2 at 2.82 Å)"}, "shortest_distances_of_other_pairs_Å": {"Al–Ac": 3.39, "Ac–V": 3.39, "Ac–Ac": 3.89, "Al–V": 3.89}, "lowest_mixture_of_other_formulas": [{"formula": "AcAlO3", "space_group": "Pm-3m", "share_of_atoms": 0.5, "formation_energy_eV_per_atom": -3.686, "structure_is_from": "the Materials Project"}, {"formula": "AcVO3", "space_group": "Pnma", "share_of_atoms": 0.5, "formation_energy_eV_per_atom": -3.262, "structure_is_by_analogy": true}], "energy_above_that_mixture_meV_per_atom": 2}, "notes_on_the_results": {"notes": ["Through its 6 O, Al shares faces with 8 Ac, and corners with 6 V. Through its 12 O, Ac shares faces with 4 Al, 6 Ac and 4 V, and corners with 12 Ac. Through its 6 O, V shares faces with 8 Ac, and corners with 6 Al.", "Occupations of the d shells' natural orbitals, out of 1 for each spin, with U = 1 eV on V: V, majority 0.98 × 2, 0.27, 0.21, 0.15 and minority 0.23, 0.20, 0.11, 0.08 × 2.", "The electrons with a U may settle in several states, and this is the lowest that a search found in this cell."]}, "run_times": {"relaxation_and_ground_state": ["The learned potential PET-OMat, first guess at the structure, which DFT may not use (10 atoms): 9 s on 4 vCPUs (AMD EPYC).", "r²SCAN+U single point, 9 runs: from 19 s (10 atoms, 120 k-points, light settings) to 2.2 min (10 atoms, 120 k-points, spin-polarised, light settings) on 4 vCPUs (Intel Xeon), summing to 10 min.", "r²SCAN+U single point, 6 runs (spin-polarised): from 30 s (10 atoms, 384 k-points) to 3.0 min (20 atoms, 64 k-points, light settings) on 16 vCPUs, summing to 7.3 min.", "r²SCAN+U search for the lowest filling of the orbitals, 2 runs (spin-polarised, light settings): 65 s (20 atoms, 12 k-points) and 1.9 min (10 atoms, 3×3×3 k-mesh) on 4 vCPUs (Intel Xeon).", "r²SCAN+U relaxation, with its SCF unconverged (10 atoms, 144 k-points, spin-polarised, 10 steps): 3.5 min on 16 vCPUs (Intel Xeon).", "r²SCAN+U relaxation, 4 runs (spin-polarised): from 52 s (10 atoms, 144 k-points, 7 steps) to 20 min (10 atoms, 144 k-points, 27 steps) on 16 vCPUs, summing to 24 min.", "r²SCAN+U single point with band energies, 2 runs (20 atoms, 150 k-points, spin-polarised): 57 s (bands at 31 k-points) and 82 s (bands at 93 k-points) on 16 vCPUs (Intel Xeon).", "r²SCAN+U single point with band energies (20 atoms, 24 k-points, bands at 11 k-points, spin-polarised): 78 s on 4 vCPUs (Intel Xeon).", "r²SCAN+U+SOC single point with band energies (20 atoms, 24 k-points, bands at 11 k-points): 1.8 min on 16 vCPUs (Intel Xeon).", "Together these used 11 vCPU-hours."]}}